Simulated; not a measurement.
{"formula": "V3Ru4Ge", "space_group": "Pmmm", "property": "plasma frequency and Fermi velocity", "method": {"name": "r²SCAN", "program": "The DFT code and BoltzTraP2 26.3.1", "known_error": "In our tests on 28 metals, its plasma frequencies missed the measured ones by 13% in the median and were mostly too high, most of all in the magnets Fe and FeSn, at 1.7 and 2.6 times the measured."}, "notes": ["BoltzTraP2 interpolated the bands from 815 irreducible k-points. The sums over the Fermi surface are at 300 K, without spin–orbit coupling. The plasma frequency is Drude's, unscreened. All electrons are taken to have one mean free path λ, which isn't calculated. Correlations that make electrons heavier are left out.", "These are the figures of the magnetic order that is given, and can change much with that order.", "The remaining notes are on the crystal's structure and ground state.", "r²SCAN can give a metal moments that are too large, or that the real one lacks, and can choose the wrong order."], "structure": {"cell": {"a": 3.004, "b": 4.213, "c": 8.475}, "sites": [["V", "1a", 0, 0, 0], ["V", "2r", 0, 0.5, 0.2454], ["Ru", "1f", 0.5, 0.5, 0], ["Ru", "1h", 0.5, 0.5, 0.5], ["Ru", "2s", 0.5, 0, 0.2534], ["Ge", "1c", 0, 0, 0.5]], "relaxed_in": "r²SCAN", "starting_structure": "a calculated one from the Alexandria database"}, "values": {"plasma_frequency_eV": 3.78, "rms_fermi_velocity_1e5_m_per_s": 2.87, "resistivity_times_mean_free_path_1e-16_ohm_m2": 11.4, "lowest_plasma_frequency_eV": 2.29, "highest_plasma_frequency_eV": 4.37, "resistivity_times_mean_free_path_along_best_axis_1e-16_ohm_m2": 8.84, "resistivity_times_mean_free_path_along_worst_axis_1e-16_ohm_m2": 25.5, "spin_polarisation_of_current_percent": 42}, "ground_state": {"method": "r²SCAN", "program": "dft", "energy_above_hull_meV_per_atom": 39, "magnetic_order": "ferromagnetic"}, "notes_on_the_results": {"notes": ["The plasma frequency is 4.37 eV along b, 4.32 along a and 2.29 along c, with a root mean square of 3.78.", "The resistivity times λ is 8.84 × 10⁻¹⁶ Ω m² along a, 9.12 along b and 25.5 along c, with a harmonic mean of 11.4.", "The mean plasma frequency is 3.19 eV for the majority spin and 2.04 eV for the minority spin, which add in squares. In these sums the two spins have 0.77 and 0.12 states per eV and atom, with root-mean-square velocities of 2.60 and 4.25 × 10⁵ m/s. With one relaxation time, the current's spin polarisation is 42%, in favour of the majority spin.", "The remaining notes are on the crystal's structure and ground state.", "Another structure of this formula, one built by analogy with a form of V₃Ru₄Si, in space group R-3m, lies 37 meV per atom below the crystal."]}, "run_times": {"this_property": ["r²SCAN single point with band energies, 6 runs (8 atoms, 768 k-points, spin-polarised): from 15 s (bands at 408 k-points) to 26 s (bands at 130 k-points) on 16 vCPUs, summing to 2.2 min.", "BoltzTraP2, band interpolation and Boltzmann transport, 3 runs (8 atoms, 21 bands): from 7 s (130 irreducible k-points) to 13 s (815 irreducible k-points) on 4 vCPUs (AMD EPYC), summing to 28 s.", "Together these used 37 vCPU-minutes."]}}